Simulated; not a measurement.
{"formula": "Rb4Ca3H10", "space_group": "I4/mmm", "property": "lattice thermal conductivity", "of": {"temperature_K": 600}, "method": {"name": "the phonons' Boltzmann equation with three-phonon, four-phonon and isotope scattering, and wave-like tunnelling between branches, on forces from r²SCAN", "program": "The DFT code, phono3py 4.13 and FourPhonon 1.3, with our own scripts for the force constants", "known_error": "In our tests near 300 K, some in PBEsol, crystals that were too anharmonic for this method or had imaginary modes came out at 0.3 to 4 times the measured value."}, "notes": ["The crystal is taken as perfectly ordered, and any mixing of its elements on one kind of site, as in a solid solution, would usually lower the conductivity, and greatly if their masses differ widely.", "An element's sites are numbered in the order in which the structure lists them.", "Wavevectors q are in the reciprocal axes of the conventional cell.", "The remaining notes are on the crystal's structure and ground state.", "The gap in r²SCAN is typically 20 to 30% too narrow, by our tests."], "caution": "Some of these results are doubtful; see the notes after them.", "structure": {"cell": {"a": 4.504, "c": 32.804}, "sites": [["Rb", "4e", 0, 0, 0.2963], ["Rb", "4e", 0, 0, 0.4314], ["Ca", "2a", 0, 0, 0], ["Ca", "4e", 0, 0, 0.1381], ["H", "4c", 0, 0.5, 0], ["H", "4e", 0, 0, 0.069], ["H", "4e", 0, 0, 0.2079], ["H", "8g", 0, 0.5, 0.1376]], "relaxed_in": "r²SCAN", "starting_structure": "a calculated one from the Alexandria database"}, "values": {"conductivity_W_per_m_K": null}, "ground_state": {"method": "r²SCAN", "program": "dft", "energy_above_hull_meV_per_atom": 7, "magnetic_order": "none"}, "notes_on_the_results": {"notes": ["The conductivity isn't settled, since at 600 K the calculated widths of its phonons are on average 22.7% of their frequencies, counting none as over 100%, and we trust this perturbation theory only up to 8%. Without four-phonon scattering, whose calculated rates are unsure once they are so high, the mean width would be 13.5%. The fitted force constants give no imaginary phonon.", "The solution itself came to 1.27 W/(m K), as a mean over directions. That and the figures below may be far off, and count as no values. In our tests, crystals that were too anharmonic mostly came out at 0.4 to 0.9 times their measured conductivities, but CuI at 4 times. The force constants were fitted to the forces in 68 randomly displaced supercells, with Born charges found by perturbation theory with r²SCAN.", "By direction, the solution came to 1.43 W/(m K) in the plane of a and b, and 0.96 along c.", "The heat capacity is 1.83 MJ/(m³ K). In displacements as large as classical thermal motion's, the cubic forces are 29% of the harmonic ones. The strongest bonds set that figure, which says little of a loosely held atom. Over all the modes, most of which carry little heat, the phonons' widths are on average 22.7% of their frequencies, and would be 13.5% without four-phonon scattering. Four-phonon collisions make 32% of the scattering of those that carry the heat.", "Half of the heat is carried by phonons below 44 cm⁻¹, and nine tenths below 386, in a spectrum that reaches 1319 and whose widest gap runs from 727 to 893. Half is carried by free paths of over 5.4 nm, in modes that hold 1.4% of the heat capacity. Half is carried by phonons that are faster than 2.4 km/s, and half by those that live longer than 3.7 ps. These medians follow whichever modes still carry the heat, so more scattering can raise them.", "By frequency, in steps of 100 cm⁻¹ from zero, the shares of the heat are 61, 25, 1, 3, 3 and 5%, with 2% above 600. By branch, counted from the lowest at each wavevector, the first 6 carry 20, 15, 15, 3, 3 and 1%, and the other 45 together 43%.", "These are the 8 modes with the largest shares of the heat on this mesh of 486 wavevectors, each with its number of equivalent wavevectors, its frequency, speed and lifetime, and their joint share: branch 3 at q = (1/9, 0, 1/3), ×8, 37 cm⁻¹, 3.6 km/s, 8.7 ps, 5.7%; branch 1 at q = (1/9, 0, 1/3), ×8, 23 cm⁻¹, 2.4 km/s, 12 ps, 3.5%; branch 1 at q = (1/9, 0, 0), ×4, 20 cm⁻¹, 2.5 km/s, 19 ps, 3.4%; branch 3 at q = (1/9, 0, 0), ×4, 35 cm⁻¹, 3.6 km/s, 8.6 ps, 3.3%; branch 2 at q = (1/9, 0, 1/3), ×8, 23 cm⁻¹, 2.4 km/s, 9.5 ps, 2.7%; branch 3 at q = (0, 0, 1/3), ×2, 15 cm⁻¹, 4.2 km/s, 36 ps, 2.6%; branch 1 at q = (1/9, 0, 2/3), ×8, 26 cm⁻¹, 2.2 km/s, 12 ps, 2.2%; branch 2 at q = (0, 0, 1/3), ×2, 8 cm⁻¹, 2.4 km/s, 74 ps, 1.7%. The modes nearest Γ also stand for the longer waves that the mesh misses, so their shares, and those of the lowest frequencies, depend on the mesh. The four-phonon rates are sampled at random, so the lifetime and share of a mode that is scattered mostly that way can be far off.", "It would be 39% higher without four-phonon scattering, the same with one isotope of each element, and 1% lower by relaxation times, which treat every collision as resisting the flow. Tunnelling between modes gives 35% of it, or 0.45 W/(m K), which is left out of the shares of the heat above. Our own correction for the longest sound waves, which phono3py's mesh samples poorly, gives 5% of the conductivity. In grains of 100 nm, whose walls scatter every phonon, it is 1.16 W/(m K), or 91% as much. That includes 0.45 W/(m K) of tunnelling, which was calculated again with the walls' scattering added to the modes' widths. Of the heat in those grains, tunnelling aside, half is carried below 54 cm⁻¹ and nine tenths below 441, and the lowest three branches carry 43%. With tunnelling, the conductivity within such a grain is 1.32 W/(m K) along a, 1.32 along b and 0.84 along c. Tunnelling isn't calculated again for the mean values without four-phonon scattering and with one isotope of each element, but is held at 0.45 W/(m K).", "By the fitted force constants, the lowest optical mode at Γ is 39 cm⁻¹, moving the atoms mostly perpendicular to c, with 82% of its kinetic energy on Rb (58% on Rb1 and 24% on Rb2) and 17% on Ca (17% on Ca2); and the lowest mode of the waves that double the cell, at the zone-boundary point q = (0, 0, 1), is 21 cm⁻¹, moving the atoms mostly perpendicular to c, with 72% of its kinetic energy on Rb (51% on Rb2 and 21% on Rb1) and 26% on Ca (15% on Ca2 and 11% on Ca1). Under 40 cm⁻¹ the fit can be off by tens of cm⁻¹, and can hide a weak instability. A mode can be low because its atoms are heavy, so these shares needn't show which atom is held most loosely.", "At 600 K its phonons are strongly damped. Heat then also shifts their frequencies, which is left out, and can change the value by a third or more. Hydrogen's zero-point motion is large, and its effect on the force constants is left out. In our test, r²SCAN gave LiH 1.5 times its measured conductivity, and NaH 3 times a pressed pellet's.", "A separate calculation of its harmonic spectrum, by frozen waves, found no imaginary mode at its own wavevectors."]}, "run_times": {"this_property": ["Drawing of randomly displaced supercells: 1 s on 4 vCPUs (AMD EPYC).", "r²SCAN single point, 72 runs: from 5 s (85 atoms, 4 k-points) to 36 s (85 atoms, 18 k-points) on 16 vCPUs, summing to 16 min.", "r²SCAN DFPT permittivity and Born charges with their ground state (17 atoms, 25 k-points, further k-points of its own for the field's response): 16 s on 16 vCPUs (Intel Xeon).", "phono3py and FourPhonon, phonon Boltzmann transport with three-phonon scattering and randomly sampled four-phonon processes, after a fit of force constants to given forces (17 atoms, 486 three-phonon q-points): 6.4 min on 16 vCPUs (Intel Xeon).", "Together these used 6.1 vCPU-hours."]}}